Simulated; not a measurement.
{"formula": "InAlAs2", "space_group": "R3m", "property": "phonon spectrum", "method": {"name": "harmonic phonons by finite displacements in r²SCAN+rVV10", "program": "The DFT code for the forces and phonopy 4.13 for the interpolation, with our own scripts for the force constants and sums", "known_error": "In our tests of r²SCAN on insulators without moments, the highest optical frequency at Γ, without any longitudinal shift, was typically 1.3% from the measured one (91 crystals) and the entropy at 298 K 1.2% (62), with nine in ten within about 6 and 4%, but one soft polar mode was 30% too low."}, "notes": ["The force constants are from frozen waves at 8 distinct wavevectors, on a superlattice that is at least 16 Å across.", "The LO–TO splitting is from Born charges and ε∞ found by perturbation theory with r²SCAN.", "The optical frequencies at Γ are without the shift of the longitudinal modes.", "The sums over the modes are given whether or not the crystal survives to each temperature, and leave out anharmonicity and thermal expansion.", "An instability between the calculated wavevectors could be missed, as could a weak one to a uniform strain.", "The Debye temperature is that of a Debye spectrum with the same mean frequency, and can lie far from the usual one, which rests on the sound waves.", "The dispersion's lines are in the reciprocal axes of the conventional cell, and run from Γ up to the wave that doubles the primitive cell. A point with * is interpolated, which is least sure for the lowest branches, and can make a real mode imaginary. At ζ = 0 the longitudinal modes have their shift for that direction.", "Wavevectors q are in the reciprocal axes of the conventional cell."], "caution": "The crystal's structure or ground state is in some doubt; see the notes after the results.", "structure": {"cell": {"a": 4.149, "c": 20.368}, "sites": [["In", "3a", 0, 0, 0], ["Al", "3a", 0, 0, 0.4989], ["As", "3a", 0, 0, 0.1293], ["As", "3a", 0, 0, 0.6186]], "relaxed_in": "r²SCAN+rVV10", "starting_structure": "a guess, made by putting other elements into another crystal's structure, and relaxing or resizing it with learned potentials"}, "values": {"has_imaginary_modes": false, "highest_frequency_cm-1": 378, "optical_frequencies_at_gamma_cm-1": [57, 57, 194, 211, 228, 228, 328, 328, 357], "highest_longitudinal_frequency_at_gamma_cm-1": 378, "frequencies_at_zone_boundary_cm-1": {"q = (0, 0, 3/2)": [39, 39, 57, 57, 106, 143, 227, 227, 236, 325, 325, 378], "q = (0, 1/2, 1)": [43, 51, 77, 93, 188, 204, 211, 230, 232, 307, 329, 354], "q = (1/2, 0, 1/2)": [50, 79, 98, 108, 168, 184, 212, 231, 239, 303, 314, 351]}, "dispersion_cm-1": {"(ζ, 0, 0)": {"ζ = 0": [0, 0, 0, 57, 58, 194, 211, 228, 237, 328, 350, 357], "ζ = 3/8*": [48, 67, 94, 97, 162, 191, 201, 230, 240, 306, 326, 348], "ζ = 3/4": [51, 60, 86, 93, 134, 161, 216, 228, 241, 311, 322, 363], "ζ = 9/8*": [35, 54, 66, 76, 95, 158, 223, 228, 236, 322, 332, 368], "ζ = 3/2": [43, 51, 77, 93, 188, 204, 211, 230, 232, 307, 329, 354]}, "(ζ, ζ, 0)": {"ζ = 0": [0, 0, 0, 57, 58, 194, 211, 228, 237, 328, 350, 357], "ζ = 1/6*": [47, 64, 89, 101, 133, 185, 199, 230, 242, 314, 336, 340], "ζ = 1/4": [62, 73, 99, 127, 162, 188, 197, 228, 244, 306, 318, 337], "ζ = 1/3*": [66, 73, 92, 137, 172, 187, 201, 224, 246, 304, 311, 337], "ζ = 1/2": [43, 51, 77, 93, 188, 204, 211, 230, 232, 307, 329, 354]}, "(0, 0, ζ)": {"ζ = 0": [0, 0, 0, 57, 57, 198, 217, 228, 228, 328, 328, 378], "ζ = 3/8*": [13, 13, 33, 58, 58, 189, 223, 228, 228, 328, 328, 378], "ζ = 3/4*": [26, 26, 58, 58, 64, 173, 227, 227, 230, 327, 327, 378], "ζ = 9/8*": [35, 35, 57, 57, 92, 154, 227, 227, 235, 326, 326, 378], "ζ = 3/2": [39, 39, 57, 57, 106, 143, 227, 227, 236, 325, 325, 378]}}, "density_of_states": {"bin_width_cm-1": 20, "percent_of_modes": [0, 1, 8, 10, 10, 4, 3, 3, 6, 6, 7, 13, 4, 0, 0, 10, 8, 6, 1]}, "mean_frequency_cm-1": 191, "mean_frequency_by_element_cm-1": {"In": 128, "Al": 286, "As": 175}, "debye_temperature_of_the_mean_frequency_K": 367, "widest_gap_cm-1": 57, "branch_groups": [{"branches": 9, "range_cm-1": [0, 246], "kinetic_energy_percent": {"As": 60, "In": 33}}, {"branches": 3, "range_cm-1": [303, 378], "kinetic_energy_percent": {"Al": 80, "As": 20}}], "zero_point_energy_meV_per_atom": 35.5, "vibrational_free_energy_meV_per_atom": {"50 K": 35, "100 K": 31, "200 K": 12, "298 K": -17, "600 K": -147, "1000 K": -379}, "vibrational_entropy_J_per_K_mol_atoms": {"50 K": 4.2, "100 K": 11.4, "200 K": 23.7, "298 K": 32.5, "600 K": 49.1, "1000 K": 61.7}, "isochoric_heat_capacity_J_per_K_mol_atoms": {"50 K": 7.0, "100 K": 14.2, "200 K": 20.8, "298 K": 22.9, "600 K": 24.4, "1000 K": 24.7}, "isochoric_specific_heat_at_298_K_J_per_g_K": 0.314, "mean_on_site_force_constant_N_per_m": {"In": 150, "Al": 142, "As": 165}, "rms_displacement_along_one_axis_at_298_K_Å": {"In": 0.107, "Al": 0.097, "As": 0.095}, "rms_displacement_along_one_axis_at_0_K_Å": {"In": 0.041, "Al": 0.053, "As": 0.042}, "rms_displacement_by_axis_at_298_K_Å": {"In": {"c": 0.104, "perpendicular to c": 0.108}, "Al": {"c": 0.097, "perpendicular to c": 0.097}, "As": {"c": 0.093, "perpendicular to c": 0.096}}}, "ground_state": {"method": "r²SCAN+rVV10", "program": "dft", "energy_above_hull_meV_per_atom": 25, "magnetic_order": "none"}, "notes_on_the_results": {"notes": ["The zone's boundary is listed only where a wave doubles the cell. The softest mode there has 62% of its kinetic energy on In and 37% on As, and moves the atoms mostly perpendicular to c.", "The remaining notes are on the crystal's structure and ground state.", "The crystal lies 25 meV per atom above another structure of this formula, one from Alexandria in space group I-42d.", "At its size, the gap in r²SCAN+rVV10 is typically 20 to 40% too narrow, by our tests, and can be under half the real one."]}, "run_times": {"this_property": ["r²SCAN+rVV10 single point, 29 runs: from 12 s (4 atoms, 256 k-points) to 36 s (8 atoms, 128 k-points) on 4 vCPUs (AMD EPYC), summing to 12 min.", "r²SCAN+rVV10 single point, 29 runs (16 atoms, 64 k-points): 13 to 21 s each on 16 vCPUs (AMD EPYC), summing to 7.9 min.", "r²SCAN DFPT permittivity and Born charges with their ground state (4 atoms, 256 k-points, 1,372-point k-mesh for the density and further k-points of its own for the field's response): 79 s on 4 vCPUs (AMD EPYC).", "phonopy, phonon spectrum and thermal properties from given force constants (4 atoms): 3 s on 4 vCPUs (AMD EPYC).", "phonopy, phonon density of states from given force constants (4 atoms): 2 s on 4 vCPUs (AMD EPYC).", "phonopy, phonon dispersion from given force constants (4 atoms): 2 s on 4 vCPUs (AMD EPYC).", "Together these used 3.0 vCPU-hours."]}}